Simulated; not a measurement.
{"material": "amorphous Ge₁₄Se₆₅S₂₁", "family": "selector and phase-change alloys", "design": {"base": "Se", "second": "S", "second_percent": 21, "third": "Ge", "third_percent": 14, "fourth": null, "fourth_percent": 0}, "nominal_atomic_percent": {"Ge": 14.0, "S": 21.0, "Se": 65.0}, "method": "A learned potential (a NEP) cooled 6 melts of about 100 atoms (starting temperature 1200 K) at 0.7 K/ps, under 0.3 GPa, and another, PET-MAD, annealed them. r²SCAN+rVV10 then relaxed each glass's atoms and volume at 0 K. The melts were cooled under a load, which was chosen to bring six trial glasses near their measured densities. So fast a quench leaves more disorder than a real glass has, and the composition may really crystallise or unmix. VASP then calculated the cells in r²SCAN+rVV10 at one k-point, without spin. A cell counts as relaxed if no force is over 0.15 eV/Å. A learned potential proposes how the ions follow a strain or a field, and directions in which it slides are pinned. That can leave one cell's modulus a fifth too high. The moduli are Voigt's averages, an upper bound. Neighbours are counted within 0.4 Å of the sum of their covalent radii but not across four-membered rings, and their means are over the atoms. The mean bond length averages each kind of bond's median. The formation energy is from the elements' crystals and molecules, whose runs had their own cutoff and k-meshes, with no correction. The electrons' responses are plain r²SCAN's. The spectrum is of independent electrons on a finer mesh, with the empty bands raised by HSE06's shift. Tauc's line is fitted where α is 100,000 to 400,000 per cm. The index is at 1550 nm, from that spectrum alone. The index leaves out the defects' absorption, below the Tauc gap or under 0.25 eV in r²SCAN. A nearly gapless cell's index can be a fifth from the others'.", "check_against_measurements": {"summary": "Against measurements on chalcogenide films and glasses, this method's mean error, and its root-mean-square error in a change, were: density 3% low and 4% (32 cases, and 1 with no value); Young's modulus 14% low and 20% (32 cases); index 7% high and 11% (18 cases); dielectric constant κ 4% high and 24% (8 cases, and 2 with no value); Tauc gap 22% low and 29% (27 cases). Over amorphous materials of all sorts, they were 1% high and 2% for 50 bond lengths, and 1% high and 13% for 53 coordination numbers. Between like materials the Tauc gap did no better than predicting no change. There were too few cases to judge dielectric constant κ. No formation energy or thermal conductivity was compared.", "properties": {"density": {"bar": "met", "least_change_taken_as_resolved": "10%"}, "Young's modulus": {"bar": "missed, with an error in a change of 20%, against a bar of 13% and 44% for predicting no change", "least_change_taken_as_resolved": "22%"}, "refractive index": {"bar": "missed, with an error in a change of 11%, against a bar of 3.5% and 22% for predicting no change", "least_change_taken_as_resolved": "13%"}, "mean bond length": {"bar": "missed, with an error in a change of 2.7% among films, against a bar of 2% and 22% for predicting no change", "least_change_taken_as_resolved": "4%"}, "mean coordination number": {"bar": "missed, with an error in a change of 13% (15% among films), against a bar of 10% and 69% for predicting no change", "least_change_taken_as_resolved": "17%"}}, "failed": {"Tauc gap, between like materials": "an error in a change of 29%, against a bar of 9% and 24% for predicting no change"}}, "remarks": ["Tauc's line is fitted to the cells' mean r²SCAN spectrum of independent electrons, raised by that much, where α is 100,000 to 400,000 cm⁻¹."], "density_g_per_cm3": {"mean": 3.726, "standard_error": 0.033, "cells": 6}, "youngs_modulus_gpa": {"mean": 10.645, "standard_error": 0.699, "cells": 6}, "refractive_index": {"mean": 2.37, "standard_error": 0.015, "cells": 4}, "static_dielectric_constant": {"mean": 6.749, "standard_error": 0.135, "cells": 4}, "tauc_gap_ev": {"mean": 1.8, "standard_error": 0.029, "cells": 4}, "mean_coordination": {"mean": 2.28, "standard_error": 0.0, "cells": 6}, "mean_bond_length_angstrom": {"mean": 2.318, "standard_error": 0.001, "cells": 6}, "formation_energy_ev_per_atom": {"mean": -0.04, "standard_error": 0.004, "cells": 6}, "reuss_lower_bound_on_youngs_modulus_gpa": 8.102, "neighbours": {"Ge": {"S": {"number": 1.298, "median_distance_angstrom": 2.246}, "Se": {"number": 2.702, "median_distance_angstrom": 2.383}}, "S": {"Ge": {"number": 0.865, "median_distance_angstrom": 2.246}, "S": {"number": 0.302, "median_distance_angstrom": 2.05}, "Se": {"number": 0.833, "median_distance_angstrom": 2.212}}, "Se": {"Ge": {"number": 0.582, "median_distance_angstrom": 2.383}, "S": {"number": 0.269, "median_distance_angstrom": 2.212}, "Se": {"number": 1.149, "median_distance_angstrom": 2.359}}}, "spectrum": {"note": "Near and below the gap it includes the defect states that so fast a quench leaves.", "photon_energy_ev": [0.8, 1.3, 1.8, 2.3, 2.8, 3.3, 3.8, 4.3, 4.8], "epsilon_2": [0.0, 0.0, 0.0, 0.792, 2.946, 4.788, 5.854, 6.013, 5.31]}, "notes_on_the_results": {"remarks": ["HSE06's highest filled and lowest empty levels at Γ, which may be a defect's, lie 2.14, 2.07, 2.11, 2.08 eV apart in the cells. It puts the six levels on each side of the gap 0.67 eV further apart, on average, than r²SCAN does.", "The cells' own indices are 2.330, 2.364, 2.398, 2.390, and those cells' mean density is 3.734 g/cm³."]}, "run_times": ["melt and quench on a learned NEP in LAMMPS, and an anneal on PET-MAD-S 1.6, 6 runs (100 atoms): 856 to 919 s each on 4 vCPUs (AMD EPYC).", "r²SCAN+rVV10 relaxation in VASP, 6 runs (100 atoms): 523 to 2,269 s each on 16 vCPUs (AMD EPYC, Intel Xeon).", "r²SCAN response to a field in VASP, 4 runs (100 atoms): 1,241 to 2,658 s each on 16 vCPUs (AMD EPYC, Intel Xeon).", "r²SCAN+rVV10 force constants in VASP, 4 runs (100 atoms): 645 to 977 s each on 16 vCPUs (AMD EPYC).", "r²SCAN+rVV10 elastic constants in VASP, 6 runs (100 atoms): 992 to 1,893 s each on 16 vCPUs (AMD EPYC, Intel Xeon).", "HSE06 levels in VASP, 4 runs (100 atoms): 175 to 280 s each on 16 vCPUs (AMD EPYC, Intel Xeon).", "r²SCAN optical spectrum in VASP, 4 runs (100 atoms): 533 to 637 s each on 16 vCPUs (AMD EPYC, Intel Xeon)."]}